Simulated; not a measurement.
{"formula": "Ba3Sc2MoO9", "space_group": "P-3m1", "property": "electronic permittivity and Born charges", "method": {"name": "HSE06 perturbation theory, with the ions held, on the structure from r²SCAN", "program": "dft", "known_error": "In our tests of HSE06 on 19 crystals without moments, the electronic permittivity was typically 2% from the measured one, and at worst 35% too low."}, "notes": ["The indices and the reflectance, at normal incidence, hold well below the gap and above the vibrations, and the polarisability is by Clausius and Mossotti's relation. A single permittivity is a mean over directions, and the single index and the reflectance follow from the mean electronic permittivity. The principal indices are listed lowest first, and the birefringence is their spread.", "Tensors have x along a and y in the plane of a and b, and a Born tensor is that of the atom at its site's listed position, with a row for each direction of the field. An element's sites are numbered in the structure's order.", "The structure's stability wasn't tested in HSE06.", "The remaining notes are on the crystal's structure and ground state.", "The gap in r²SCAN is typically 20 to 30% too narrow, by our tests."], "values": {"electronic_permittivity": 4.49, "refractive_index": 2.12, "principal_refractive_indices": [2.11, 2.125, 2.125], "birefringence": 0.015, "reflectance_below_the_gap": 0.129, "electronic_polarisability_Å3_per_formula_unit": 26.9, "electronic_permittivity_tensor": [[4.51, 0, 0], [0, 4.51, 0], [0, 0, 4.45]], "born_charges_e": [{"site": "Ba1", "mean": 2.75, "tensor": [[2.51, 0, 0], [0, 2.51, 0], [0, 0, 3.23]]}, {"site": "Ba2", "mean": 2.75, "tensor": [[2.87, 0, 0], [0, 2.87, 0], [0, 0, 2.53]]}, {"site": "Sc", "mean": 4.6, "tensor": [[4.64, 0, 0], [0, 4.64, 0], [0, 0, 4.51]]}, {"site": "Mo", "mean": 7.59, "tensor": [[7.72, 0, 0], [0, 7.72, 0], [0, 0, 7.33]]}, {"site": "O1", "mean": -2.8, "tensor": [[-2.19, 0, 0], [0, -3.44, -0.72], [0, -0.81, -2.77]]}, {"site": "O2", "mean": -2.77, "tensor": [[-3.29, 0.85, -1.23], [0.85, -2.31, 0.71], [-1.14, 0.66, -2.72]]}]}, "structure": {"cell": {"a": 5.819, "c": 7.14}, "sites": [["Ba", "1a", 0, 0, 0], ["Ba", "2d", "1/3", "2/3", 0.326], ["Sc", "2d", "1/3", "2/3", 0.8433], ["Mo", "1b", 0, 0, 0.5], ["O", "3e", 0.5, 0, 0], ["O", "6i", 0.157, 0.843, 0.6545]], "relaxed_in": "r²SCAN", "starting_structure": "a guess, made by putting other elements into another crystal's structure, and relaxing or resizing it with learned potentials"}, "ground_state": {"method": "r²SCAN", "program": "dft", "energy_above_hull_meV_per_atom": 0, "magnetic_order": "none"}, "run_times": {"this_property": ["HSE06 single point (15 atoms, 18 k-points): 8 s on 16 vCPUs (AMD EPYC).", "HSE06 DFPT permittivity and Born charges with their ground state (15 atoms, 18 k-points, further k-points of its own for the field's response): 90 s on 16 vCPUs (Intel Xeon).", "Together these used 26 vCPU-minutes."]}}